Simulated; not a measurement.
{"formula": "CsNp2Cl6", "space_group": "C2/m", "property": "magnetic ground state among collinear orders", "method": {"name": "r²SCAN+rVV10", "program": "dft", "known_error": "On compounds of Ce, Yb and the actinides in our tests, it told rightly whether a magnet has a net moment or is an antiferromagnet in 29 of 41, and gave moments to 30 of 43 that have no magnetic order."}, "notes": ["The moments are spins alone, and a site's is that within a sphere whose radius is about 0.4 of its atom's shortest bond.", "The values with spin–orbit coupling rest on a further run, with no atom moved and the spins started along c. All the others leave it out. A small change in an actinide's spin doesn't show that the coupling matters little.", "A partly filled 5f shell has several states in r²SCAN, and a calculation can end in one that is up to 0.1 eV per atom above the lowest, with another gap and another ranking of the magnetic orders. An order of the 5f electrons can distort a crystal far more here than it really does: in our tests it strained a cubic one by 3.5%.", "The moments on neptunium are the spins alone, without the orbital moment, which opposes the spin and is usually as large or larger. The real moments on neptunium, and their order, may be quite different, or they may vanish.", "r²SCAN puts the filled 5f levels of neptunium too high and the empty ones too low, so the real gap may be much wider than r²SCAN's, as it was by 1.5 to 2 eV in our tests of three dioxides."], "caution": "Some of these results are doubtful; see the notes after them.", "values": {"magnetic_order": "ferromagnetic", "kind_of_order_is_decided_in_this_method": false, "net_moment_μB_per_formula_unit": 9.0, "magnetisation_T": 0.31, "site_moments_μB": {"Np": 3.91}, "with_spin_orbit": {"sizes_of_spin_moments_μB": {"Np": 3.76}, "net_spin_moment_μB_per_formula_unit": 8.77}, "without_it_on_the_same_k_points": {"sizes_of_spin_moments_μB": {"Np": 3.91}, "net_spin_moment_μB_per_formula_unit": 9.0}, "list_of_orders_from_another_structure_or_filling": [{"order": "parallel spins", "energy_meV_per_magnetic_atom": 0}, {"order": "spins opposed in none of the Np–Np pairs at 3.71 Å, none at 4.32 Å and all at 7.69 Å", "energy_meV_per_magnetic_atom": 0.2}, {"order": "spins opposed in none of the Np–Np pairs at 3.71 Å, all at 4.32 Å and all at 7.69 Å", "energy_meV_per_magnetic_atom": 104}, {"order": "spins opposed in all of the Np–Np pairs at 3.71 Å, all at 4.32 Å and none at 7.69 Å", "energy_meV_per_magnetic_atom": 167}]}, "structure": {"cell": {"a": 7.418, "b": 11.839, "c": 7.685, "beta": 91.91}, "sites": [["Cs", "2a", 0, 0, 0], ["Np", "4h", 0, 0.3432, 0.5], ["Cl", "4i", 0.3398, 0, 0.7122], ["Cl", "8j", 0.1929, 0.1902, 0.2894]], "relaxed_in": "r²SCAN+rVV10", "starting_structure": "a guess, made by putting other elements into a known structure and scaling its cell"}, "ground_state": {"method": "r²SCAN+rVV10", "program": "dft", "energy_above_hull_meV_per_atom": 135}, "notes_on_the_results": {"notes": ["A run with spin–orbit coupling can settle in several states, so it was started both afresh and from the saved density of a run without the coupling. The start from the density gives the values with the coupling, since it ended 110 meV per Np atom below the fresh start, which had a gap of 0.86 eV. These starts can't rule out a still lower state. Each run that read the density was on the DFT code, and its time includes a repeat of the run that saved it.", "By their coarse meshes of k-points, the list's energies can be several meV off.", "The runs in the list of orders had another structure, spin state or filling of the orbitals than the ground state, so their energies don't measure the coupling of its spins.", "The crystal's relaxation began in space group P-31m with 9 atoms in the primitive cell, and didn't keep that symmetry.", "The magnetic order is undecided, since the lowest states are too close to rank with confidence. One of them has opposed spins and no net moment, and the values are for another.", "This is the lowest state found from 18 collinear starts. The list's distances and energies, per Np, are from rougher runs with fewer k-points, on one structure close to the final one. With the two compared states relaxed and with the full k-points, the best other state lies within 0.1 meV per Np of it. The list leaves out further states, from +257 up.", "The starting structure's symmetry leaves electrons in a partly filled degenerate level, so strains that split it were tried too, and led to this state.", "Parallel spins gain 196 meV per Np on leaving the crystal's symmetry, under which the electrons share a degenerate level's orbitals equally. That comes from filling some of those orbitals rather than others, together with the distortion, and mostly from the filling if the atoms hardly move.", "Spin–orbit coupling, which the search of orders leaves out, splits an f shell's levels by itself, so the real crystal may gain nothing by distorting."]}}